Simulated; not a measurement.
{"property": "hyperfine couplings of a paramagnetic defect, as ESR and ENDOR would see them", "host": "monoclinic ZrO₂", "formula": "ZrO2", "defect": "La on a site of Zr next to an interstitial H", "symbol": "La_Zr–H_i", "charge": 1, "spin_S": "1/2", "method": "Every coupling is calculated by DFT, and not measured, in the plane-wave PAW program VASP 6.6.1 (a patched build), with the tensors as in Szász, Hornos, Marsman and Gali (Phys. Rev. B 88, 075202). Each is under its method's name: the screened hybrid HSE06; DD-PBE0, an unscreened hybrid with a share of 1/ε∞ = 0.206 of exact exchange (with ε∞ from r²SCAN in our DFT code); the meta-GGA r²SCAN; or the GGA PBEsol. With less exact exchange a trapped carrier tends to spread further. The cell has 144 sites, on r²SCAN's lattice from our DFT code, with the Γ point alone, a cutoff of 400 eV and the PAW files H, La_GW, O and Zr_sv_GW. The starting structure and the spin came from an earlier search over sites, shapes and spins, in r²SCAN and HSE06 in our DFT code. HSE06 relaxed it at that spin, aiming at forces under 0.05 eV/Å. Each method was then made self-consistent at that one structure and spin, from HSE06's orbitals. The contact term includes VASP's perturbative term for the core's polarisation at O, which VASP finds with a GGA's potential in every method. It leaves out the frozen core's polarisation at La and Zr. No quadrupole coupling is given for La, as the field gradient there depends too much on the PAW file or on spin–orbit coupling. The calculation is scalar-relativistic, with no spin–orbit coupling, and so has no g shift and no orbital term. It has no vibrations either. Nuclear spins, moments and abundances are from EasySpin's table, after Stone (IAEA INDC(NDS)-0658 and 0650).", "lab_check": "For nuclei other than transition-metal guests' own, the method passed its check against 73 measured couplings of 45 centres: HSE06's median error in a coupling's size was 7%, with 65 within 30%. DD-PBE0's was 7%, r²SCAN's 10% and PBEsol's 19%. HSE06's median error in 16 measured quadrupole couplings' sizes was 8%, and 58 of 71 centres had the point group of their source's model. Signs weren't checked, and many of the measured values were read from abstracts or from others' tables. Another 8 measured centres have no finished calculation.", "known_error": "In tests in HSE06 on a few centres, the largest coupling of the atom with the most spin changed by up to 7% in a cell twice as large (5 centres, in SiC, AlN, Si₃N₄ and HfO₂), by up to 3% with a higher cutoff and finer grids (9 centres), and by under 1% when relaxed further (10). In the first two of those tests, weaker couplings changed by up to 11% and 6%. All of those were at the Γ point. For five more centres in smaller cells of InGaZnO₄, In₂O₃ and ZnO, three of them at a mean-value point, the higher cutoff and finer grids changed none by over 4%. In narrower gaps the spin reaches further, and the errors are larger: for Se⁺ in Si, in PBEsol, 512 sites on a mesh changed the nearest Si's coupling by about 20%, and a weaker one by over a factor of two. Each PAW file was tested on a few small radicals or free ions, against all-electron X2C in PySCF in the same functional, with the coupling's operator by our own code. Each isotope below has VASP's error in a for the worst test with s-like spin, and for the worst with pure p or d spin, whose a comes from polarisation alone, where there was such a test. Those errors are percentages of the all-electron HSE06 value, and a positive one lies on the side away from zero. With p or d spin, much of r²SCAN's and PBEsol's difference from HSE06 in a is this error in the core's treatment, so b and the atoms' spins compare the functionals more fairly. The field gradients weren't tested in that way. Quadrupole couplings of B, Zn, Ga, Ge and In may be somewhat off. Searching 61 defects again, with three times the random moves, found a lower state at 7 of their 183 stable charges (4%).", "definitions": "Couplings are for H = S·A·I, with the state's whole spin S, and include the sign of the isotope's magnetic moment. The isotropic part a is the contact term. The axial part b is half of the dipolar principal value of largest size, so an axial tensor has a + 2b along its axis and a − b across it. At g = 2, 28.0 MHz splits a line by 1 mT. Vzz is the electric field gradient's principal value of largest size, and η is |Vxx − Vyy|/|Vzz|. In the methods other than HSE06, b and Vzz are from the principal values whose axes lie nearest to HSE06's. An atom's spin is the net spin, in electrons, of all the space that is nearer to it than to any other atom, so a vacancy's is shared among its neighbours. The parts by angular momentum are those within its PAW sphere, which misses much of a diffuse orbital and can take in some of a neighbour's. Places are in Å from the defect's middle. They and the axes are in the Cartesian frame of the primitive cell below. A small v is a vacancy.", "notes": ["The search met a lower state, at this charge or another, in which the host had rearranged further or another defect had formed. That state wasn't taken as a start.", "A small a of Zr is rough, and wasn't used in finding the point group. The couplings were calculated with VASP's fine grid doubled. "], "structure_in_HSE06": {"in_words": "One La lies on a 7-fold site of Zr, with 7 O at 2.29 to 2.45 Å and 1 H at 2.86 Å. One H lies between the sites, with 1 O at 0.98 Å. Those two atoms are 2.86 Å apart.", "atoms_as_element_x_y_z_spin": ["La 0.35 -1.39 -0.06 0.02", "H -0.35 1.39 0.06 0.00", "O -0.72 0.62 0.53 0.00", "O -1.30 2.90 -0.39 0.00", "O 1.08 2.53 1.32 0.00", "O 1.24 -2.86 1.46 0.00", "Zr -2.67 1.49 0.34 0.00", "O -1.79 -2.28 -0.47 0.49", "O 1.64 -2.90 -1.35 0.00", "O -0.40 -0.52 -2.14 0.01", "O 2.04 -0.05 -1.14 0.01", "O 1.56 -0.11 1.65 0.01", "O 1.50 2.45 -1.30 0.00", "Zr 0.01 1.03 2.62 0.00", "O -1.78 2.08 2.26 0.00", "Zr 0.44 4.04 -0.10 0.00", "O -3.65 -2.71 -1.34 0.45"]}, "spin_on_all_atoms_by_element": {"HSE06": {"H": 0.0, "La": 0.02, "O": 1.01, "Zr": -0.03}, "DD-PBE0": {"H": 0.0, "La": 0.03, "O": 1.0, "Zr": -0.03}, "r²SCAN": {"H": 0.0, "La": 0.03, "O": 1.0, "Zr": -0.03}, "PBEsol": {"H": 0.0, "La": 0.03, "O": 0.99, "Zr": -0.02}}, "isotopes": {"¹³⁹La": {"I": "7/2", "γ/2π_MHz/T": 6.061, "Q_barn": 0.2, "natural_abundance_percent": 99.91, "tests_on_radicals": {"with pure d spin": "none", "with s-like spin": {"all_electron_a_in_HSE06_MHz": 2920, "VASP's_error_percent": {"HSE06": -8, "r²SCAN": -11, "PBEsol": -17}}, "VASP's_error_in_b_in_HSE06_percent": -2}}, "¹H": {"I": "1/2", "γ/2π_MHz/T": 42.577, "natural_abundance_percent": 99.9885, "tests_on_radicals": {"with s-like spin": {"all_electron_a_in_HSE06_MHz": 1440, "VASP's_error_percent": {"HSE06": 0, "r²SCAN": 1, "PBEsol": 0}}}}, "¹⁷O": {"I": "5/2", "γ/2π_MHz/T": -5.774, "Q_barn": -0.0256, "natural_abundance_percent": 0.038, "tests_on_radicals": {"with s-like spin": {"all_electron_a_in_HSE06_MHz": -275, "VASP's_error_percent": {"HSE06": 3, "r²SCAN": 15, "PBEsol": 6}}, "with pure p spin": {"all_electron_a_in_HSE06_MHz": -58.8, "VASP's_error_percent": {"HSE06": 5, "r²SCAN": 69, "PBEsol": 19}}, "VASP's_error_in_b_in_HSE06_percent": 2}}, "⁹¹Zr": {"I": "5/2", "γ/2π_MHz/T": -3.975, "Q_barn": -0.176, "natural_abundance_percent": 11.22, "tests_on_radicals": {"with pure d spin": {"all_electron_a_in_HSE06_MHz": 241, "VASP's_error_percent": {"HSE06": 16, "r²SCAN": 58}}, "with s-like spin": {"all_electron_a_in_HSE06_MHz": -255, "VASP's_error_percent": {"HSE06": -12, "r²SCAN": -9, "PBEsol": -10}}, "VASP's_error_in_b_in_HSE06_percent": 0}}}, "about_the_shells": "No symmetry was imposed on the runs. The approximate point group has those of the crystal's operations that keep the nearby atoms within 0.07 Å (0.2 Å in a flexible network, if its bonds match), and the main spins and their couplings within 15%, in HSE06 or on a mesh if one was run. Spins and tensors are averaged over it, since the supercell and its k-point often have less symmetry than the defect. Where they split like nuclei by more than that, the group found is too low. A shell is the nuclei of one element that lie about as far from the defect's middle and whose principal values match within about 5% of the largest, by symmetry or by chance. Its values are their mean, and its place, neighbours and axis are those of one of them. Only the defect's own atoms, those with the most spin and the most strongly coupled are given, and none that lies nearly as close to the defect's image in the next cell. The values are for one frozen structure, whose spin can be gathered on fewer atoms than ESR finds. A real centre that hops or tunnels between like distortions shows their average, and one on another of the host's sites may differ.", "approximate_point_group": "C1", "shells": [{"nucleus": "¹³⁹La", "count": 1, "role": "the defect's own", "place_Å": "0.35 -1.39 -0.06", "from_the_nearest_atom_with_the_most_spin_Å": 2.35, "neighbours": "7 O at 2.29 to 2.45 Å and 1 H at 2.86 Å", "spin_on_each_atom": {"HSE06": 0.024, "DD-PBE0": 0.025, "r²SCAN": 0.026, "PBEsol": 0.029}, "spin_in_its_sphere_in_HSE06": {"s": 0.003, "p": 0.015, "d": 0.004, "f": 0.003}, "isotropic_a_MHz": {"HSE06": 122, "DD-PBE0": 119, "r²SCAN": 133, "PBEsol": 88.2}, "axial_b_MHz": {"HSE06": 39.9, "DD-PBE0": 40.6, "r²SCAN": 43.6, "PBEsol": 46.7}, "principal_values_in_HSE06_MHz": [202, 82.9, 82.3], "axis_of_b_in_HSE06": "0.87 0.45 0.18"}, {"nucleus": "¹H", "count": 1, "role": "the defect's own", "place_Å": "-0.35 1.39 0.06", "from_the_nearest_atom_with_the_most_spin_Å": 3.98, "neighbours": "1 O at 0.98 Å, 1 Zr at 2.34 Å and 1 La at 2.86 Å", "spin_on_each_atom": {"HSE06": 0.0, "DD-PBE0": 0.0, "r²SCAN": 0.0, "PBEsol": 0.0}, "isotropic_a_MHz": {"HSE06": -0.02, "DD-PBE0": -0.01, "r²SCAN": -0.03, "PBEsol": -0.03}, "axial_b_MHz": {"HSE06": 0.86, "DD-PBE0": 0.86, "r²SCAN": 0.82, "PBEsol": 0.76}, "principal_values_in_HSE06_MHz": [1.71, -0.98, -0.78], "axis_of_b_in_HSE06": "0.33 0.92 0.19"}, {"nucleus": "¹⁷O", "count": 1, "role": "the one with the most spin in HSE06", "place_Å": "-1.79 -2.28 -0.47", "neighbours": "2 Zr at 2.06 to 2.13 Å, 1 O at 2.10 Å and 1 La at 2.35 Å", "spin_on_each_atom": {"HSE06": 0.491, "DD-PBE0": 0.484, "r²SCAN": 0.464, "PBEsol": 0.421}, "spin_in_its_sphere_in_HSE06": {"s": 0.01, "p": 0.428}, "isotropic_a_MHz": {"HSE06": -58.8, "DD-PBE0": -54.1, "r²SCAN": -79.4, "PBEsol": -37.3}, "core's_part_of_a_in_HSE06_MHz": 69.8, "axial_b_MHz": {"HSE06": -80.9, "DD-PBE0": -79.7, "r²SCAN": -76.7, "PBEsol": -67.2}, "principal_values_in_HSE06_MHz": [-221, 22.8, 21.5], "axis_of_b_in_HSE06": "0.91 0.17 0.38", "quadrupole_coupling_eQVzz/h_MHz": {"HSE06": -8.19, "DD-PBE0": -8.01, "r²SCAN": -7.4, "PBEsol": -6.38}, "η_in_HSE06": 0.28}, {"nucleus": "¹⁷O", "count": 1, "place_Å": "-3.65 -2.71 -1.34", "from_the_nearest_atom_with_the_most_spin_Å": 2.1, "neighbours": "1 O at 2.10 Å and 4 Zr at 2.22 to 2.45 Å", "spin_on_each_atom": {"HSE06": 0.452, "DD-PBE0": 0.448, "r²SCAN": 0.427, "PBEsol": 0.393}, "spin_in_its_sphere_in_HSE06": {"s": 0.012, "p": 0.387}, "isotropic_a_MHz": {"HSE06": -73.8, "DD-PBE0": -69.2, "r²SCAN": -91.8, "PBEsol": -51.6}, "core's_part_of_a_in_HSE06_MHz": 62.9, "axial_b_MHz": {"HSE06": -73.1, "DD-PBE0": -72.2, "r²SCAN": -69.0, "PBEsol": -61.2}, "principal_values_in_HSE06_MHz": [-220, -1.14, -0.21], "axis_of_b_in_HSE06": "0.89 0.08 0.45", "quadrupole_coupling_eQVzz/h_MHz": {"HSE06": -7.19, "DD-PBE0": -7.08, "r²SCAN": -6.59, "PBEsol": -5.74}, "η_in_HSE06": 0.03}, {"nucleus": "⁹¹Zr", "count": 1, "place_Å": "-2.08 -1.59 -2.46", "from_the_nearest_atom_with_the_most_spin_Å": 2.13, "neighbours": "7 O at 2.01 to 2.37 Å", "spin_on_each_atom": {"HSE06": -0.015, "DD-PBE0": -0.014, "r²SCAN": -0.013, "PBEsol": -0.01}, "spin_in_its_sphere_in_HSE06": {"s": -0.002, "d": -0.011}, "isotropic_a_MHz": {"HSE06": 16.1, "DD-PBE0": 13.9, "r²SCAN": 11.7, "PBEsol": 9.37}, "axial_b_MHz": {"HSE06": -1.21, "DD-PBE0": -1.24, "r²SCAN": -1.33, "PBEsol": -1.56}, "principal_values_in_HSE06_MHz": [18.1, 16.5, 13.7], "axis_of_b_in_HSE06": "0.71 0.30 0.64", "quadrupole_coupling_eQVzz/h_MHz": {"HSE06": -45.5, "DD-PBE0": -45.4, "r²SCAN": -44.9, "PBEsol": -44.8}, "η_in_HSE06": 0.13}, {"nucleus": "⁹¹Zr", "count": 1, "place_Å": "-2.54 -3.97 0.45", "from_the_nearest_atom_with_the_most_spin_Å": 2.06, "neighbours": "7 O at 2.03 to 2.45 Å", "spin_on_each_atom": {"HSE06": -0.015, "DD-PBE0": -0.015, "r²SCAN": -0.014, "PBEsol": -0.01}, "spin_in_its_sphere_in_HSE06": {"s": -0.003, "p": -0.001, "d": -0.011}, "isotropic_a_MHz": {"HSE06": 14.5, "DD-PBE0": 13.4, "r²SCAN": 11.6, "PBEsol": 9.23}, "axial_b_MHz": {"HSE06": 0.86, "DD-PBE0": 0.81, "r²SCAN": 0.74, "PBEsol": 0.62}, "principal_values_in_HSE06_MHz": [16.2, 14.4, 12.8], "quadrupole_coupling_eQVzz/h_MHz": {"HSE06": 29.5, "DD-PBE0": 29.5, "r²SCAN": 29.5, "PBEsol": 28.7}, "η_in_HSE06": 0.48}, {"nucleus": "⁹¹Zr", "count": 1, "place_Å": "-4.31 -4.30 -2.74", "from_the_nearest_atom_with_the_most_spin_Å": 3.95, "neighbours": "7 O at 2.03 to 2.32 Å", "spin_on_each_atom": {"HSE06": 0.005, "DD-PBE0": 0.006, "r²SCAN": 0.005, "PBEsol": 0.007}, "spin_in_its_sphere_in_HSE06": {"s": 0.001, "p": 0.002, "d": 0.001}, "isotropic_a_MHz": {"HSE06": -7.51, "DD-PBE0": -7.62, "r²SCAN": -5.74, "PBEsol": -3.95}, "axial_b_MHz": {"HSE06": -3.99, "DD-PBE0": -4.06, "r²SCAN": -4.16, "PBEsol": -4.32}, "principal_values_in_HSE06_MHz": [-15.5, -3.56, -3.47], "axis_of_b_in_HSE06": "0.09 0.68 0.73", "quadrupole_coupling_eQVzz/h_MHz": {"HSE06": 25.0, "DD-PBE0": 24.9, "r²SCAN": 24.2, "PBEsol": 23.7}, "η_in_HSE06": 0.81}, {"nucleus": "¹⁷O", "count": 1, "place_Å": "2.04 -0.05 -1.14", "from_the_nearest_atom_with_the_most_spin_Å": 4.48, "neighbours": "3 Zr at 2.15 to 2.25 Å and 1 La at 2.41 Å", "spin_on_each_atom": {"HSE06": 0.011, "DD-PBE0": 0.012, "r²SCAN": 0.018, "PBEsol": 0.025}, "spin_in_its_sphere_in_HSE06": {"p": 0.01}, "isotropic_a_MHz": {"HSE06": -3.12, "DD-PBE0": -3.08, "r²SCAN": -4.3, "PBEsol": -2.88}, "core's_part_of_a_in_HSE06_MHz": 1.62, "axial_b_MHz": {"HSE06": -1.98, "DD-PBE0": -2.12, "r²SCAN": -3.1, "PBEsol": -3.96}, "principal_values_in_HSE06_MHz": [-7.08, -1.16, -1.13], "axis_of_b_in_HSE06": "0.69 0.56 -0.46", "quadrupole_coupling_eQVzz/h_MHz": {"HSE06": 0.91, "DD-PBE0": 0.88, "r²SCAN": 0.78, "PBEsol": 0.72}, "η_in_HSE06": 0.44}], "agreement_between_methods": {"about": "Each is against HSE06. The overlap is 1 − Σ|s − s′|/Σ(|s| + |s′|) over all atoms, and is 1 where their spins are the same. The counts and the mean are over the shells above that have a principal value of 5 MHz or more in HSE06, and the mean is of the changes' sizes, in the principal value whose axis lies nearest to that of HSE06's largest. DD-PBE0 has nearly HSE06's share of exact exchange in this host, so their agreement is little test.", "DD-PBE0": {"overlap_of_the_atoms'_spins": 0.99, "shells_with_the_same_sign_of_a": "7 of 7", "same_strongest_shell": false, "mean_change_in_the_largest_principal_value_percent": 5}, "r²SCAN": {"overlap_of_the_atoms'_spins": 0.95, "shells_with_the_same_sign_of_a": "7 of 7", "same_strongest_shell": true, "mean_change_in_the_largest_principal_value_percent": 17}, "PBEsol": {"overlap_of_the_atoms'_spins": 0.88, "shells_with_the_same_sign_of_a": "7 of 7", "same_strongest_shell": false, "mean_change_in_the_largest_principal_value_percent": 28}}, "host_crystal": {"space_group": "P2_1/c", "primitive_cell_Å": ["5.1534 0.0000 -0.0098", "0.0000 5.2249 0.0000", "-0.8617 0.0000 5.2606"], "supercell_matrix": [[-1, -2, -1], [1, -2, 1], [-2, 1, 1]], "nearest_image_Å": 12.5}, "run_times": ["a rough start in PBEsol or PBEsol+U, an HSE06 relaxation, and the couplings in HSE06 and then in the three other methods, in VASP (145 atoms): 15,295 s on 16 vCPUs (Intel Xeon)."]}